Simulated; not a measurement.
{"formula": "YbMo6S8", "space_group": "R-3", "property": "orbital make-up of the electronic states", "method": {"name": "r²SCAN, with Löwdin's projections of the states", "program": "our DFT code", "known_error": "In our tests on 61 crystals, our DFT code and VASP agreed within 0.05 eV on a centre and 1 point on a share nine times in ten, but another choice of orbitals often changes a share by 10 to 60% of itself, and typically moves a centre by 0.1 eV, or by 0.3 for an early metal's d and 0.7 for a metal's p."}, "notes": ["Our DFT code projects the states on free atoms' orbitals, made orthogonal by Löwdin's method, and our own script averages over energy, so counts and shares are approximate.", "A shell's centre is the mean energy of the middle 80% of its filled states, over all its element's atoms, and its marks are the means around their 10% and 90% points. Its count includes its share of the bonds, so a formally empty shell has one too.", "Energies are from the Fermi level, and states are counted down to −12 eV, or −17 for Yb 5d, Mo 4d and S 3p. A shell may have gaps between its marks, so its centre is a mean and needn't be a level. Weight in a distant band can pull a mark far out, and the centre too.", "Densities of states are of both spins, and are converged to about 5%, except beside narrow peaks and in dips. Those at the Fermi level are averaged over about 0.1 eV, so beside a steep edge they take in its tail.", "The rest of the states lies in shells that aren't named, such as most elements' outer s, or in no orbital, as between the atoms. Most metals' empty p shells aren't projected on, so their neighbours' counts and shares take in part of that weight.", "The d shell of Yb is wide enough to take in part of the neighbours' states, so its weight in the filled states and at the Fermi level can be too high.", "These states are calculated without spin–orbit coupling, which would split Yb 4f.", "The remaining notes are on the crystal's structure and ground state.", "r²SCAN binds trivalent Yb too weakly, by about 0.6 eV for each Yb atom beyond its usual error, and divalent YbCl₂ by 0.4, in our tests against measurement. It also puts Yb's filled 4f levels too high, which narrows the gap of a compound of divalent Yb or closes it.", "r²SCAN can give a metal moments that are too large, or that the real one lacks, and can choose the wrong order."], "caution": "The crystal's structure or ground state is in some doubt; see the notes after the results.", "values": {"filled_shells": {"Yb 5d": {"electrons_per_atom": 1.6, "centre_eV": null, "lower_mark_eV": null, "upper_mark_eV": -1.1}, "Yb 4f": {"electrons_per_atom": 13.6, "centre_eV": -0.85, "lower_mark_eV": -1.2, "upper_mark_eV": -0.4}, "Mo 4d": {"electrons_per_atom": 5.1, "centre_eV": -2.63, "lower_mark_eV": -6.9, "upper_mark_eV": -0.5}, "S 3p": {"electrons_per_atom": 4.5, "centre_eV": -3.84, "lower_mark_eV": -5.8, "upper_mark_eV": -1.5}}, "states_at_the_fermi_level_per_eV_per_atom": 0.79, "mean_states_per_eV_per_atom_in_ranges_from_the_fermi_level": {"−1.5 to 0 eV": 1.32, "−0.3 to 0 eV": 0.7, "0 to 0.3 eV": 0.43, "0 to 1.5 eV": 0.087}, "shares_at_the_fermi_level_percent": {"Mo 4d": 45, "Yb 4f": 33, "S 3p": 18, "Yb 5d": 1, "the rest": 3}, "states_at_the_fermi_level_per_eV_per_atom_of_its_element": {"Yb 5d": 0.14, "Yb 4f": 3.89, "Mo 4d": 0.89, "S 3p": 0.27}}, "structure": {"cell": {"a": 9.172, "c": 11.337}, "sites": [["Yb", "3a", 0, 0, 0], ["Mo", "18f", 0.0173, 0.1746, 0.4022], ["S", "6c", 0, 0, 0.2387], ["S", "18f", 0.0014, 0.378, 0.251]], "relaxed_in": "r²SCAN", "starting_structure": "a measured one from the Crystallography Open Database"}, "ground_state": {"method": "r²SCAN", "program": "our DFT code", "energy_above_hull_meV_per_atom": 0, "magnetic_order": "ferromagnetic", "kind_of_order_is_decided_in_this_method": false}, "notes_on_the_results": {"notes": ["Part of Yb 5d lies far down, among the s bands, which pull its lower mark down to −13.7 eV, and can pull its centre too, which comes out at −6.39 eV, so neither is given as a value.", "Within 1.5 eV of the Fermi level the density of states, per eV and atom and averaged over about 0.1 eV, is highest (3.27) at −0.95 eV. It stays above half of that from −1.08 to −0.78 eV. Unaveraged, it is under 0.002, as in a gap or a very light band, from about +0.37 to +1.57 eV.", "The remaining notes are on the crystal's structure and ground state.", "The magnetic order is undecided, since the lowest states are too close to rank with confidence.", "The ground state's Fermi level lies about 0.3 eV below a gap of about 1.2 eV, with 2 holes between them for every 15 atoms.", "With an open 4f shell on Yb, the crystal may really have a gap: in our tests r²SCAN left none in NaYbS₂, to which HSE06 gave 2.2 eV."]}, "run_times": {"this_property": ["Our DFT code, r²SCAN single point with density of states, 2 runs (15 atoms, 10×10×10 k-mesh for the density of states, spin-polarised): 93 s (6×6×6 k-mesh) and 2.4 min (8×8×8 k-mesh) on 16 vCPUs (AMD EPYC)."]}}